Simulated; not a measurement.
{"material": "amorphous SiO₂/largely crystalline HfO₂ with an oxide layer of 50% Sr and 50% Zr, at 10.9×10¹⁴ cations/cm²", "family": "thinner and thicker dipole layers between amorphous silica and largely crystalline hafnia", "design": {"dopant": "Zr", "codopant": "Sr", "share": 50, "cations": 12}, "added_cations_1e14_per_cm2": {"Sr": 5.44, "Zr": 5.44}, "method": "Learned potentials made this structure. NEP89 quenched the two films, and PET-MAD relaxed them, and then, with every mass set to 25 u, melted the middle of the stack at 5000 K, held it at 3200 K for 4.5 ps, cooled it to 1400 K in 9 ps and then to 100 K, and relaxed it. r²SCAN at 500 eV (PAW, Γ point, dipole correction) then relaxed it for up to 12 steps, towards 0.12 eV/Å. Atoms tagged 0 stayed where the potentials put them, and those tagged 2 moved as one body. The undoped stacks' and crystalline oxides' values were calculated beforehand in the DFT code, with the same PAW files. A threshold shift is the vacuum step of a blank, which is the same stack with a layer of HfO₂, less this stack's. The blank's layer has as many cations as this one. What HSE06 adds to the blank is taken from a blank with eight. No cell was tested for whether bonds still join the silica to the hafnia.", "check_against_measurements": "At this dose the method failed its check. With La, Al and Y, mean shifts from the blank were 0.37 V off, where predicting no shift gives 0.29, though the three came out in the measured order. From the stack with no layer, which wasn't the check's zero, they were 0.20 V off. The measured values were interpolated or scaled from other doses, and the other elements and quantities are unchecked at this one. Measured with Sr alone, in other stacks: the most negative of five caps of unknown dose (Kirsch et al., Applied Physics Letters, 2008), whose shifts were 0.25 to 0.6 V in size (Sivasubramani et al., VLSI Symposium 2007). No measured shift was compared for Zr.", "limits": "There is no silicon channel, gate metal or fixed charge, and the layer was put at the interface by hand. The potentials have no explicit long-range electrostatics. PET-MAD's energies favour large dipoles more than r²SCAN's do, so it probably exaggerates differences between layers. The slab's free faces can set its gap. The melt's height is fixed by an assumed volume for each oxide, which the added thickness mostly repeats.", "note": "This is one small glass. Its step scatters from glass to glass by 0.6 to 1.2 V, depending on the layer, so only the mean of many is a prediction. A state's shares are as the DFT code divides it among the atoms, and another division would give other shares.", "zero_of_the_shifts": "The blank only adds HfO₂ to HfO₂, which should shift nothing, yet its vacuum step lies 0.41 ± 0.05 V from that of the stack with no layer, for an unknown cause. So the zero of these shifts is unsure by about that much, and those from the blank were mostly more negative than the measured ones.", "threshold_shift_of_all_cells_V": {"mean": -0.906, "standard_error": 0.074, "cells": 127, "mean_from_the_stack_with_no_layer": -0.501}, "r2SCAN": {"vacuum_step_hafnia_less_silica_eV": -0.99, "slab_gap_eV": 3.777, "highest_filled_state_shares": {"O": 0.95, "Si": 0.0, "Hf": 0.05, "Zr": 0.0, "Sr": 0.0}, "lowest_empty_state_shares": {"O": 0.52, "Si": 0.03, "Hf": 0.04, "Zr": 0.26, "Sr": 0.14}, "threshold_shift_V": -0.901, "largest_force_left_eV_per_angstrom": 0.368, "dopants": {"Sr": {"effective_coordination_number": 5.03, "oxygen_bond_angstrom": 2.511, "share_of_its_oxygens_on_Si": 0.44, "share_of_its_oxygens_on_Hf": 0.48}, "Zr": {"effective_coordination_number": 4.64, "oxygen_bond_angstrom": 2.046, "share_of_its_oxygens_on_Si": 0.39, "share_of_its_oxygens_on_Hf": 0.39}}, "Si_O_Si_bridges": 41, "oxygens_on_one_Si": 14, "O_O_bonds": 0}, "structure_from_the_learned_potentials": {"cell_angstrom": [10.5, 10.5, 30.0], "elements": "O Si O O O O O O Si Si O O O Si O O O Si O O Si O O O Si Si O Si Si Si Si O O O O O O Si Si O Si O Si O O O O O Si Si O O O Si O O O Si O O Si O Si O O Si Si O O O O O Hf O O O Hf O O O O O O O O O Hf O Hf O O O O O O O Hf O O O O O Hf O Hf O O O Hf O Hf Hf Hf O O O Hf O Hf Hf O O O Hf Hf O Hf O Hf O O Hf O O O Hf O Hf Hf Hf O Hf O O Zr O O Zr Sr O Zr O Sr O Sr O O O Zr O O O O O Zr Sr O O O O Sr Sr O Zr", "tags": "110000110001111101010001101100011000100010010101110001001001010101101000212111222211222212122122111221111212222212121111211221222122111112122111111111111111111111111111111111", "positions_angstrom": [[0.806, 2.717, 12.861], [1.84, 1.33, 9.44], [7.84, 9.416, 5.479], [8.157, 5.403, 7.268], [1.144, 0.239, 5.725], [3.814, 4.537, 5.466], [5.459, 8.804, 9.985], [6.45, 0.992, 9.608], [5.002, 1.686, 6.001], [2.759, 5.348, 6.429], [5.724, 2.92, 5.255], [4.883, 1.646, 12.163], [3.385, 1.508, 9.912], [5.061, 0.991, 13.649], [1.331, 7.856, 11.258], [5.064, 5.991, 9.891], [7.448, 3.324, 8.776], [8.94, 6.675, 10.21], [1.737, 1.59, 7.848], [2.856, 9.544, 12.391], [8.158, 5.497, 5.64], [0.932, 2.723, 5.527], [3.029, 6.828, 5.847], [9.252, 5.161, 9.558], [1.382, 6.6, 12.294], [9.995, 9.21, 8.531], [9.815, 7.991, 9.729], [1.492, 3.471, 11.603], [6.322, 9.556, 6.045], [4.019, 7.942, 6.463], [8.679, 4.283, 8.318], [5.659, 7.364, 12.108], [1.055, 5.073, 11.689], [1.177, 5.092, 6.327], [6.14, 9.698, 7.663], [0.122, 8.522, 5.482], [0.245, 10.196, 12.292], [4.744, 5.787, 8.325], [5.435, 4.437, 5.71], [9.903, 0.354, 8.58], [5.878, 7.293, 10.496], [5.652, 0.36, 5.384], [0.051, 3.935, 6.105], [7.36, 6.985, 9.932], [9.838, 3.474, 7.5], [5.232, 3.216, 10.004], [8.956, 8.503, 7.518], [1.548, 10.354, 10.115], [1.517, 9.478, 11.482], [6.089, 2.401, 8.896], [4.578, 7.365, 7.899], [5.369, 8.294, 5.631], [9.338, 4.465, 5.151], [7.708, 2.394, 14.95], [8.583, 6.984, 5.24], [2.973, 9.179, 6.372], [0.997, 2.539, 10.283], [1.333, 9.26, 6.329], [5.412, 1.902, 7.546], [3.106, 3.486, 11.608], [9.041, 8.372, 5.897], [6.355, 1.736, 14.304], [1.845, 1.586, 6.228], [8.947, 2.056, 13.875], [5.596, 4.886, 7.272], [4.165, 2.444, 10.967], [6.543, 9.837, 9.297], [3.397, 1.702, 5.818], [0.421, 6.926, 13.586], [3.217, 5.222, 8.011], [0.969, 8.95, 7.886], [6.674, 5.241, 5.011], [6.522, 7.774, 24.563], [6.804, 0.366, 18.961], [10.478, 6.035, 24.936], [6.788, 4.604, 19.022], [8.253, 9.386, 19.62], [1.415, 2.564, 21.074], [2.42, 9.531, 24.983], [5.225, 9.523, 24.932], [2.738, 4.276, 23.159], [0.019, 4.287, 22.973], [6.702, 9.534, 21.07], [6.574, 2.491, 20.825], [2.42, 6.025, 24.977], [7.994, 0.777, 23.172], [6.52, 0.774, 24.559], [7.666, 9.528, 24.989], [0.228, 4.279, 20.837], [0.025, 0.778, 22.976], [6.692, 6.002, 21.187], [10.47, 2.538, 24.927], [2.744, 0.776, 23.168], [4.126, 6.106, 21.192], [5.275, 7.768, 22.974], [7.997, 7.781, 23.178], [2.828, 9.632, 19.693], [4.184, 4.239, 19.356], [2.86, 2.685, 17.434], [5.268, 4.273, 22.966], [2.414, 2.53, 24.978], [9.549, 4.532, 19.151], [5.563, 0.763, 20.847], [9.385, 9.504, 21.332], [2.882, 2.533, 19.689], [0.027, 7.792, 22.983], [0.944, 0.914, 15.811], [7.991, 4.282, 23.166], [3.858, 6.025, 23.45], [7.661, 2.527, 24.978], [9.109, 6.031, 23.462], [1.271, 4.28, 24.556], [2.856, 6.024, 19.558], [5.274, 0.77, 22.971], [1.39, 9.581, 21.113], [5.223, 6.019, 24.928], [5.59, 7.784, 20.851], [9.505, 7.701, 19.387], [0.357, 7.777, 20.877], [6.745, 0.104, 17.027], [5.219, 2.526, 24.925], [9.567, 0.485, 19.2], [4.318, 7.918, 19.203], [1.276, 7.781, 24.566], [1.271, 0.78, 24.561], [1.412, 6.01, 21.056], [3.86, 9.526, 23.455], [7.666, 6.024, 24.987], [9.104, 2.531, 23.453], [3.329, 6.176, 17.289], [10.476, 9.539, 24.947], [3.855, 2.527, 23.448], [4.114, 2.544, 21.341], [4.155, 0.825, 19.408], [3.721, 1.182, 14.556], [8.133, 6.034, 19.714], [9.437, 2.537, 21.257], [6.516, 4.275, 24.554], [0.22, 0.826, 20.831], [9.113, 9.531, 23.467], [2.745, 7.779, 23.171], [5.589, 4.263, 20.819], [1.673, 0.836, 19.264], [9.375, 5.987, 21.35], [4.152, 8.062, 17.133], [2.817, 6.616, 13.065], [5.79, 8.95, 16.544], [3.313, 1.016, 16.55], [8.574, 8.727, 12.49], [1.686, 4.307, 19.251], [4.206, 8.313, 13.201], [5.228, 1.446, 16.849], [5.104, 4.046, 17.179], [9.061, 6.506, 11.805], [8.159, 2.52, 19.099], [7.872, 9.673, 10.21], [0.705, 8.053, 16.255], [2.999, 9.68, 17.453], [1.737, 6.718, 15.204], [6.991, 7.702, 19.306], [5.429, 9.909, 13.525], [7.678, 3.971, 15.148], [0.91, 5.0, 15.44], [3.602, 7.899, 15.103], [10.225, 9.714, 16.541], [9.559, 4.788, 13.652], [1.81, 7.817, 19.338], [4.134, 9.488, 21.295], [8.043, 1.587, 16.346], [8.47, 9.434, 17.374], [0.592, 3.597, 17.247], [8.957, 1.368, 10.309], [9.558, 9.916, 14.702], [0.145, 0.998, 13.936]]}, "structure_after_r2SCAN": {"cell_angstrom": [10.5, 10.5, 30.0], "elements": "O Si O O O O O O Si Si O O O Si O O O Si O O Si O O O Si Si O Si Si Si Si O O O O O O Si Si O Si O Si O O O O O Si Si O O O Si O O O Si O O Si O Si O O Si Si O O O O O Hf O O O Hf O O O O O O O O O Hf O Hf O O O O O O O Hf O O O O O Hf O Hf O O O Hf O Hf Hf Hf O O O Hf O Hf Hf O O O Hf Hf O Hf O Hf O O Hf O O O Hf O Hf Hf Hf O Hf O O Zr O O Zr Sr O Zr O Sr O Sr O O O Zr O O O O O Zr Sr O O O O Sr Sr O Zr", "tags": "110000110001111101010001101100011000100010010101110001001001010101101000212111222211222212122122111221111212222212121111211221222122111112122111111111111111111111111111111111", "positions_angstrom": [[1.002, 2.907, 12.801], [1.942, 1.44, 9.43], [7.84, 9.416, 5.479], [8.157, 5.403, 7.268], [1.144, 0.239, 5.725], [3.814, 4.537, 5.466], [5.451, 8.788, 9.989], [6.431, 0.996, 9.607], [5.002, 1.686, 6.001], [2.759, 5.348, 6.429], [5.724, 2.92, 5.255], [5.132, 1.911, 12.125], [3.469, 1.596, 9.974], [5.347, 0.918, 13.394], [1.492, 7.973, 11.031], [5.069, 5.983, 9.881], [7.448, 3.324, 8.776], [8.909, 6.704, 10.142], [1.737, 1.59, 7.848], [2.894, 9.722, 12.258], [8.158, 5.497, 5.64], [0.932, 2.723, 5.527], [3.029, 6.828, 5.847], [9.262, 5.172, 9.545], [1.484, 6.739, 12.094], [9.995, 9.21, 8.531], [9.831, 7.999, 9.719], [1.607, 3.64, 11.507], [6.322, 9.556, 6.045], [4.019, 7.942, 6.463], [8.679, 4.283, 8.318], [5.819, 7.276, 12.029], [1.1, 5.217, 11.5], [1.177, 5.092, 6.327], [6.14, 9.698, 7.663], [0.122, 8.522, 5.482], [0.289, 10.289, 12.086], [4.744, 5.787, 8.325], [5.435, 4.437, 5.71], [9.903, 0.354, 8.58], [5.951, 7.263, 10.417], [5.652, 0.36, 5.384], [0.051, 3.935, 6.105], [7.364, 6.982, 9.689], [9.838, 3.474, 7.5], [5.276, 3.315, 9.912], [8.956, 8.503, 7.518], [1.639, 10.448, 9.97], [1.589, 9.584, 11.328], [6.104, 2.402, 8.878], [4.578, 7.365, 7.899], [5.369, 8.294, 5.631], [9.338, 4.465, 5.151], [7.886, 2.521, 14.557], [8.583, 6.984, 5.24], [2.973, 9.179, 6.372], [1.113, 2.672, 10.222], [1.333, 9.26, 6.329], [5.412, 1.902, 7.546], [3.224, 3.672, 11.546], [9.041, 8.372, 5.897], [6.757, 1.33, 14.181], [1.845, 1.586, 6.228], [9.071, 2.332, 13.435], [5.596, 4.886, 7.272], [4.271, 2.603, 10.954], [6.53, 9.839, 9.298], [3.397, 1.702, 5.818], [0.498, 7.14, 13.327], [3.217, 5.222, 8.011], [0.969, 8.95, 7.886], [6.674, 5.241, 5.011], [6.732, 7.925, 23.932], [7.04, 0.549, 18.373], [10.688, 6.186, 24.305], [6.983, 4.77, 18.407], [8.376, 9.504, 18.991], [1.614, 2.712, 20.488], [2.63, 9.682, 24.352], [5.435, 9.674, 24.302], [2.949, 4.427, 22.528], [0.229, 4.438, 22.342], [6.875, 9.666, 20.452], [6.766, 2.648, 20.215], [2.631, 6.176, 24.346], [8.205, 0.928, 22.541], [6.731, 0.925, 23.928], [7.877, 9.679, 24.358], [0.421, 4.427, 20.222], [0.236, 0.929, 22.345], [6.914, 6.152, 20.578], [10.681, 2.69, 24.296], [2.955, 0.927, 22.537], [4.332, 6.244, 20.605], [5.486, 7.919, 22.343], [8.207, 7.932, 22.547], [2.998, 9.768, 19.143], [4.379, 4.443, 18.752], [3.102, 2.908, 16.901], [5.478, 4.424, 22.336], [2.625, 2.681, 24.347], [9.737, 4.672, 18.554], [5.764, 0.917, 20.185], [9.564, 9.696, 20.674], [3.08, 2.744, 19.116], [0.237, 7.943, 22.352], [1.098, 1.119, 15.526], [8.201, 4.433, 22.535], [4.069, 6.176, 22.819], [7.872, 2.678, 24.347], [9.319, 6.182, 22.831], [1.481, 4.431, 23.925], [3.027, 6.178, 18.979], [5.484, 0.921, 22.34], [1.569, 9.752, 20.54], [5.434, 6.17, 24.297], [5.792, 7.907, 20.259], [9.684, 7.85, 18.755], [0.522, 7.928, 20.261], [7.05, 0.387, 16.372], [5.43, 2.677, 24.294], [9.9, 0.482, 18.406], [4.485, 7.997, 18.657], [1.487, 7.932, 23.935], [1.482, 0.931, 23.93], [1.602, 6.16, 20.457], [4.07, 9.678, 22.824], [7.877, 6.175, 24.356], [9.315, 2.682, 22.822], [3.356, 6.42, 16.707], [10.687, 9.69, 24.316], [4.065, 2.678, 22.817], [4.334, 2.674, 20.7], [4.347, 0.983, 18.68], [4.076, 1.057, 14.375], [8.343, 6.177, 19.09], [9.635, 2.637, 20.592], [6.727, 4.426, 23.924], [0.42, 0.969, 20.2], [9.323, 9.682, 22.836], [2.956, 7.93, 22.54], [5.796, 4.428, 20.199], [1.894, 1.013, 18.667], [9.583, 6.153, 20.721], [4.4, 8.262, 16.628], [2.921, 6.672, 12.837], [5.876, 9.369, 15.929], [3.765, 1.162, 16.368], [8.666, 8.819, 12.521], [1.865, 4.448, 18.67], [4.297, 8.391, 12.837], [5.628, 1.871, 16.509], [5.377, 4.294, 16.518], [8.916, 6.572, 11.736], [8.337, 2.687, 18.496], [7.867, 9.67, 10.191], [0.865, 8.342, 15.943], [3.162, 9.75, 16.983], [1.853, 6.893, 15.024], [7.15, 7.826, 18.664], [5.654, 9.912, 12.942], [7.387, 4.03, 14.645], [0.888, 5.229, 15.178], [3.736, 8.108, 14.706], [10.43, 10.009, 16.404], [9.587, 4.996, 13.414], [1.981, 7.985, 18.796], [4.346, 9.674, 20.664], [8.47, 1.936, 15.984], [8.53, 9.53, 16.814], [0.77, 3.512, 16.704], [8.963, 1.35, 10.316], [9.617, 10.216, 14.502], [0.265, 1.141, 13.71]]}, "run_times": ["melt and quench of 2 cells with the learned potential PET-MAD, 64 runs (174 atoms): 2,868 to 5,263 s each on 4 vCPUs (AMD EPYC, Intel Xeon).", "r²SCAN relaxation, 127 runs (174 atoms): 126 to 1,047 s each on 16 vCPUs (AMD EPYC, Intel Xeon).", "HSE06 single point, 4 runs (174 atoms): 421 to 773 s each on 16 vCPUs (AMD EPYC)."]}